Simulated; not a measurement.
{"formula": "Rb2PtO2", "space_group": "I4/mmm", "property": "relaxed structure and formation energy", "method": {"name": "r²SCAN", "program": "our DFT code", "known_error": "On oxides and halides in our tests, it missed measured formation enthalpies by 0.07 eV per atom and volumes by 1% on average. Its competing phases and elements may have used any of our builds. Put on one zero, their energies agreed within 0.13 meV per atom in nine of ten, but about one magnetic run in fifty ended in another state."}, "notes": ["A learned potential took the relaxation's first steps, and DFT finished it. No distortion of lower symmetry was looked for, except any that an order of spins or orbitals brings, so the crystal may be unstable against one.", "The values with spin–orbit coupling rest on a further run, with no atom moved and the spins started along c. All the others leave it out. In our tests on six compounds, our DFT code and VASP differed by 0.01 eV per atom on average in the coupling's effect on the formation energy.", "The hull is built from a list of measured and predicted phases of these elements, in the same method. Most of those were relaxed by a learned potential and then loosely by DFT, which in a few left the potential's cell as it was.", "In our tests the cohesive energies of 22 transition metals missed by 0.4 eV per atom on average, and a compound carries its elements' errors in proportion.", "The formation energy is relative to bcc Rb, fcc Pt and O₂ molecules.", "Its gap is called direct or indirect in the zone of the magnetic cell, which is twice as large as the crystal's primitive cell and folds its bands.", "With spin–orbit coupling a gap in r²SCAN is usually too narrow, so it needn't be nearer the real one than the gap without.", "The magnetic orders were compared without spin–orbit coupling, which is strong on Pt, and can change which is lowest.", "r²SCAN can choose the wrong magnetic order, or give one to a crystal that really has none."], "caution": "Some of these results are doubtful; see the notes after them.", "values": {"formation_energy_eV_per_atom": -1.165, "energy_above_hull_meV_per_atom": 0, "cohesive_energy_eV_per_atom": 3.74, "band_gap_eV": 1.52, "gap_is_direct": true, "least_direct_gap_eV": 1.52, "density_g_per_cm3": 5.5, "volume_Å3_per_atom": 24.01, "magnetic_order": "antiferromagnetic", "kind_of_order_is_decided_in_this_method": true, "net_moment_μB_per_formula_unit": 0.0, "formation_energy_with_spin_orbit_eV_per_atom": -1.153, "band_gap_with_spin_orbit_eV": 1.14, "dimensions_of_bonding": 3, "is_polar": false, "nearest_neighbours_Å": {"Pt–O": 1.84, "Rb–O": 2.86}, "neighbours": {"Rb": "5 O (1 at 2.86 and 4 at 3.00 Å) [RbO₅ square pyramid]", "Pt": "2 O at 1.84 Å (180° apart)", "O": "1 Pt at 1.84 Å and 5 Rb (1 at 2.86 and 4 at 3.00 Å)"}, "shortest_distances_of_other_pairs_Å": {"Rb–Pt": 3.59, "Rb–Rb": 3.97}, "lowest_mixture_of_other_formulas": [{"formula": "Rb3Pt2O4", "space_group": "Cmcm", "share_of_atoms": 0.6, "formation_energy_eV_per_atom": -1.184, "structure_is_by_analogy": true}, {"formula": "Rb3PtO2", "space_group": "Pnnm", "share_of_atoms": 0.4, "formation_energy_eV_per_atom": -1.047, "structure_is_from": "OQMD"}], "energy_above_that_mixture_meV_per_atom": -37}, "structure": {"cell": {"a": 4.237, "c": 13.377}, "sites": [["Rb", "4e", 0, 0, 0.3517], ["Pt", "2a", 0, 0, 0], ["O", "4e", 0, 0, 0.1379]], "relaxed_in": "r²SCAN", "before_relaxation": {"source": "a guess, made by putting other elements into another crystal's structure, and relaxing or resizing it with learned potentials", "space_group": "I4/mmm", "cell": {"a": 4.171, "c": 13.397}, "sites": [["Rb", "4e", 0, 0, 0.3506], ["Pt", "2a", 0, 0, 0], ["O", "4e", 0, 0, 0.1377]]}}, "notes_on_the_results": {"notes": ["Learned potentials relaxed some other structures of this formula and put them higher, and DFT didn't calculate them, so one may still be lower. The nearest is in space group Immm, and is estimated to lie about 45 meV per atom higher.", "The relaxed crystal is itself among the listed phases, one built by analogy with a form of Rb₂NiO₂.", "Without a U, the gap in r²SCAN of a compound with moments on an open d shell can be several times too narrow."]}, "run_times": {"relaxation_and_ground_state": ["The learned potential PET-MAD, first guess at the structure, which DFT may not use (5 atoms): 11 s on 4 vCPUs (AMD EPYC).", "Our DFT code, r²SCAN single point, 8 runs: from 5 s (5 atoms, 72 k-points, spin-polarised, light settings) to 23 s (10 atoms, 200 k-points, spin-polarised) on 4 vCPUs (Intel Xeon), summing to 80 s.", "Our DFT code, r²SCAN relaxation (5 atoms, 72 k-points, spin-polarised, 6 steps): 9 s on 4 vCPUs (Intel Xeon).", "Our DFT code, r²SCAN single point with band energies, 3 runs (10 atoms, 200 k-points, spin-polarised): from 9 s (bands at 26 k-points) to 13 s (bands at 63 k-points) on 16 vCPUs (Intel Xeon), summing to 32 s.", "Our DFT code, r²SCAN single point with band energies (10 atoms, 36 k-points, bands at 11 k-points, spin-polarised): 24 s on 4 vCPUs (Intel Xeon).", "Our DFT code, r²SCAN+SOC single point with band energies, 2 runs (10 atoms, 36 k-points): 11 s (bands at 11 k-points) and 19 s (with a search for the band edges over many further k-points) on 16 vCPUs.", "Together these used 25 vCPU-minutes."]}}